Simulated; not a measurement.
{"formula": "YAlF6", "space_group": "Fm-3m", "property": "point defect", "of": {"defect": "Ti on Al's site"}, "method": {"name": "HSE06 supercell at one k-point, with the atoms held where r²SCAN left them after a search in PBEsol, and corrected for its size", "program": "VASP 6.6.1, with our DFT code for the band gap and the permittivities, and pydefect 0.10.1 for the correction"}, "notes": ["VASP then ran HSE06 on four of the defect's structures and on the perfect cell, with the atoms held. Those are the states that were stable in r²SCAN or might become so, with any other spin that lay lowest in PBEsol but that neither of the two could hold, and the hybrid hasn't tested any other charge. The valence-band top is the perfect cell's highest level, moved by r²SCAN's step from its k-point to the true top, and the gap of 9.6 eV is HSE06's by our DFT code.", "Each charge's spin was chosen at a k-point that splits degenerate levels, and in PBEsol unless another came close there, so a higher one may be the true one. Only the nearest neighbours are listed, so longer bonds may be left out.", "The remaining notes are on the crystal's structure and ground state.", "The gap of a halide in r²SCAN is typically 25 to 35% too narrow, by our tests."], "caution": "Some of these results are doubtful; see the notes after them.", "values": {"host_band_gap_eV": 9.56, "stable_charges": [1, 0, -1], "transition_levels": [{"charges": "+1/0", "above_valence_band_eV": 5.12, "below_conduction_band_eV": 4.44}, {"charges": "0/-1", "above_valence_band_eV": 8.4, "below_conduction_band_eV": 1.16}]}, "structure": {"cell": {"a": 7.949}, "sites": [["Y", "4a", 0, 0, 0], ["Al", "4b", 0.5, 0.5, 0.5], ["F", "24e", 0.273, 0, 0]], "relaxed_in": "r²SCAN", "starting_structure": "a calculated one from the Alexandria database"}, "ground_state": {"method": "r²SCAN", "program": "our DFT code", "energy_above_hull_meV_per_atom": 43, "magnetic_order": "none"}, "notes_on_the_results": {"notes": ["Charges from +1 to −3 were calculated, in a supercell of 48 atoms whose images lie 9.7 Å apart. There, at one mean-value k-point, away from Γ, VASP relaxed 22 defect structures with PBEsol, and then, with r²SCAN, the best at each charge that the defect held. A relaxation stops, often at its first step in the second functional, once it is predicted to gain under 4 meV more in the first or 8 meV in the second, and that gain is counted. One that runs out of steps may have up to 50 meV left. The size correction (after Kumagai and Oba) uses a static permittivity of 5.1.", "As the Fermi level rises through the gap, the defect's charge goes from +1 to 0, then −1. (+1/0) lies 5.12 eV above the valence-band top and 4.44 eV below the conduction-band bottom. (0/−1) lies 8.40 eV above the valence-band top and 1.16 eV below the conduction-band bottom.", "Counting from the valence-band top, the study from r²SCAN's energies, in the same gap, has (+1/0) at 5.61 eV; (0/−1) at 8.36 eV.", "At a charge of +1, it has 6 F at 1.87 Å, where Al had 6 F at 1.80 Å. At a charge of 0, with one unpaired electron and 97% of the atoms' spin on one Ti, it has 6 F at 1.94 to 1.98 Å, where Al had 6 F at 1.80 Å. At a charge of −1, with two unpaired electrons and 97% of the atoms' spin on one Ti, it has 6 F at 2.06 to 2.12 Å, where Al had 6 F at 1.80 Å, and one F atom has moved 0.9 Å off its site.", "At a charge of −3 at least one starting structure didn't settle, or rearranged the whole cell, and is left out. Where Ti has a partly filled d or f shell, its levels are less sure, since its structures and spins come from semilocal functionals, and a hybrid too can misplace such a shell.", "HSE06 often makes so wide a gap too narrow, by a few tenths of an eV or, in the widest, by over 2 eV, so levels may lie further from one edge or both than is given, and one just inside the true gap may be missed."], "on_the_method": {"known_error": "Twenty donors' levels were 0.13 eV from measured ones on average, but the eight deeper than 0.1 eV were 0.3 off and the worst 1.2."}}, "run_times": {"this_property": ["Our DFT code, r²SCAN single point (8 atoms, 4×4×4 k-mesh): 6 s on 4 vCPUs (Intel Xeon).", "Our DFT code, HSE06 single point (8 atoms, 4×4×4 k-mesh): 13 s on 16 vCPUs (Intel Xeon).", "Our DFT code, r²SCAN single point with band energies (8 atoms, 5×5×5 k-mesh, bands at 4 k-points): 6 s on 4 vCPUs (Intel Xeon).", "Our DFT code, r²SCAN DFPT Γ-point phonons, permittivity and Born charges with their ground state (8 atoms, 4×4×4 k-mesh, further k-points of its own for the field's response): 30 s on 4 vCPUs (Intel Xeon).", "pydefect, finite-size charge corrections, 26 runs: 2 to 3 s each on 4 vCPUs (AMD EPYC), summing to 58 s.", "Its runs, timed or not, include those on the perfect crystal, and the semilocal search for the defect's structures."]}}